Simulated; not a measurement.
{"formula": "BaFe3Ge2", "space_group": "P6_3/mmc", "property": "magnetocrystalline anisotropy and orbital moments", "method": {"name": "r²SCAN with spin–orbit coupling, in the projected form, by second variation, summed by tetrahedra", "program": "dft", "known_error": "On 20 ferromagnetic metals in our tests, given their measured structures and orders, it had the measured easy direction for 16 and the anisotropy constant within a factor of two for 10, but another order can reverse its sign. r²SCAN has no unique form for spins that can tilt. On 60 random magnets with small cells, in the DFT code but with smearing, older PAW data and coarser k-meshes, the spin–orbit part in its multicollinear form, which we trust less, differed from the projected form's by a median of 21%, and had the other sign for 6. In the projected form, second variation came within 10% of self-consistent runs for 56 of the 58 of those that had both."}, "notes": ["In the calculated order, spins are parallel out to 5.06 Å, and opposed in all of the Fe2–Fe2 pairs at 6.08 Å and in none of the Fe1–Fe2 pairs at 6.30 Å. An element's sites are numbered as they come in the structure. The real crystal's pattern can be another.", "Spin–orbit coupling is added to the collinear state by second variation. In r²SCAN the spin moments within atomic spheres are Fe1 ±2.84, Fe2 ±2.47, Ge ±0.08 μB.", "The anisotropy is for 0 K, and includes the dipolar energy. We haven't tested the orbital moments against measurements.", "The remaining notes are on the crystal's structure and ground state.", "r²SCAN puts the magnetic metals Cr, Fe and Co too low in energy beside many of their compounds, so one that has been made can seem unstable, most of all where that element is among its competing phases.", "r²SCAN can give a metal moments that are too large, or that the real one lacks, and can choose the wrong order."], "structure": {"cell": {"a": 4.084, "c": 15.795}, "sites": [["Ba", "2b", 0, 0, 0.25], ["Fe", "2a", 0, 0, 0], ["Fe", "4f", "1/3", "2/3", 0.0576], ["Ge", "4f", "1/3", "2/3", 0.5993]], "relaxed_in": "r²SCAN", "starting_structure": "a calculated one from the Alexandria database"}, "values": {"anisotropy_constant_MJ_per_m3": 1.15, "anisotropy_energy_meV_per_magnetic_atom": 0.27, "easy_axis": "c", "direction_is_clear_of_the_k_point_error": true, "orbital_moments_μB": {"spins along c": {"Fe1": 0.05, "Fe2": 0.085}, "spins along a": {"Fe1": 0.054, "Fe2": 0.067}}}, "ground_state": {"method": "r²SCAN", "program": "dft", "energy_above_hull_meV_per_atom": 105, "magnetic_order": "antiferromagnetic"}, "notes_on_the_results": {"notes": ["The easy axis is c. Spins at right angles to it, along a, cost 0.272 meV per magnetic atom more, so K = 1.15 MJ/m³, to within about 0.04 from the k-points and how they are summed.", "In meV per magnetic atom, the energy along a less that along c is made of +0.380 from spin–orbit coupling in second variation with smearing, +0.019 from removing the smearing and −0.127 from the dipolar fields between the atoms (without a sample's shape). Half the change in each element's spin–orbit energy is Ba +0.032, Fe +0.315, Ge +0.022. That splits what two elements cause together equally between them, and would add up to the first part if second order were exact.", "Orbital moments are means over a site's atoms, projected on orthogonalised (Löwdin) atomic orbitals, in second variation, and positive where parallel to the atom's spin.", "The dipolar part is summed over the spin density of the run without spin–orbit coupling. It leaves out each atom's field on itself, taking an atom to be all the points that lie nearest to it. With touching spheres as the atoms, it would be −0.125 meV per magnetic atom, in place of −0.127.", "In its projected form, r²SCAN sees the spin density only along the direction that is being tested, so a tilt of the spins away from that direction has no exchange field.", "The finest k-mesh has 1,944 points. The directions' energies are summed on it by tetrahedra, which have no smearing but converge more slowly with the k-mesh. The density, the spin and orbital moments and the elements' shares have a Gaussian smearing of 0.1 eV. The PAW data and the cutoff, of 561 eV, are the defaults of the DFT code."]}, "run_times": {"this_property": ["r²SCAN single point (12 atoms, 243 k-points, spin-polarised): 40 s on 4 vCPUs (Intel Xeon).", "NumPy and SciPy, dipolar sum over the spin density: 10 s on 4 vCPUs (Intel Xeon).", "r²SCAN single point with force-theorem magnetic anisotropy, continued from the converged state (12 atoms, 243 k-points, 1,944-point k-mesh for the non-self-consistent bands, spin-polarised): 5.7 min on 4 vCPUs (Intel Xeon).", "Together these used 26 vCPU-minutes."]}}